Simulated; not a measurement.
{"material": "amorphous SiO₂/largely crystalline HfO₂ with an oxide layer of 50% Ge and 50% Ti", "family": "dipole layers between amorphous silica and largely crystalline hafnia", "design": {"dopant": "Ge", "codopant": "Ti", "share": 50}, "added_cations_1e14_per_cm2": {"Ge": 3.63, "Ti": 3.63}, "method": "Learned potentials made this structure. NEP89 quenched the two films, and PET-MAD relaxed them, and then, with every mass set to 25 u, melted the middle of the stack at 5000 K, held it at 3200 K for 4.5 ps, cooled it to 1400 K in 9 ps and then to 100 K, and relaxed it. r²SCAN at 500 eV (PAW, Γ point, dipole correction) then relaxed it for up to 12 steps, towards 0.12 eV/Å. Atoms tagged 0 stayed where the potentials put them, and those tagged 2 moved as one body. The undoped stacks' and crystalline oxides' values were calculated beforehand in the DFT code, with the same PAW files. A threshold shift is the vacuum step of a blank, which is the same stack with a layer of HfO₂, less this stack's.", "check_against_measurements": "This method missed its check: for six elements, differences between mean shifts were 0.32 V off, where 0.25 was allowed and predicting no change gives 0.44. That supports a large change's direction, and not its size. The other quantities are unchecked. No measured shift was compared for Ge. Measured with Ti alone, in other stacks: about +0.25 V for 1 nm of its oxide (Maeng et al., Applied Physics Letters 96, 082905, 2010).", "limits": "There is no silicon channel, gate metal or fixed charge, and the layer was put at the interface by hand. The potentials have no explicit long-range electrostatics. PET-MAD's energies favour large dipoles more than r²SCAN's do, so it probably exaggerates differences between layers. The slab's free faces can set its gap. The melt's height is fixed by an assumed volume for each oxide, which the added thickness mostly repeats.", "note": "This is one small glass. Its step scatters from glass to glass by 0.6 to 1.2 V, depending on the layer, so only the mean of many is a prediction. A state's shares are as the DFT code divides it among the atoms, and another division would give other shares.", "zero_of_the_shifts": "The blank only adds HfO₂ to HfO₂, which should shift nothing, yet its vacuum step lies 0.26 ± 0.05 V from that of the stack with no layer, for an unknown cause. So the zero of these shifts is unsure by about that much, and those from the blank were mostly more negative than the measured ones. This layer's mean shift is negative from the blank and positive from the stack with no layer, so the calculation doesn't show which way it moves a threshold.", "threshold_shift_of_all_cells_V": {"mean": -0.12, "standard_error": 0.07, "cells": 124, "mean_from_the_stack_with_no_layer": 0.134}, "r2SCAN": {"vacuum_step_hafnia_less_silica_eV": -1.509, "slab_gap_eV": 2.955, "highest_filled_state_shares": {"O": 0.95, "Si": 0.0, "Hf": 0.04, "Ge": 0.0, "Ti": 0.0}, "lowest_empty_state_shares": {"O": 0.2, "Si": 0.0, "Hf": 0.03, "Ge": 0.01, "Ti": 0.76}, "threshold_shift_V": 0.114, "largest_force_left_eV_per_angstrom": 0.094, "dopants": {"Ge": {"effective_coordination_number": 4.03, "oxygen_bond_angstrom": 1.759, "share_of_its_oxygens_on_Si": 0.07, "share_of_its_oxygens_on_Hf": 0.71}, "Ti": {"effective_coordination_number": 4.59, "oxygen_bond_angstrom": 1.884, "share_of_its_oxygens_on_Si": 0.25, "share_of_its_oxygens_on_Hf": 0.69}}, "Si_O_Si_bridges": 43, "oxygens_on_one_Si": 12, "O_O_bonds": 0}, "structure_from_the_learned_potentials": {"cell_angstrom": [10.5, 10.5, 29.0], "elements": "O O Si O Si O O O O O Si Si O O O O O O O Si O O Si O O O O O Si O O O O Si O Si O Si O O Si O O O Si O O O Si O Si Si Si Si Si O O O O O O O O O Si Si Si Si O Si O Si O O O Hf O O O O O O O Hf Hf O O O O O Hf Hf O O O O O O Hf Hf O O Hf O Hf O O Hf Hf O Hf Hf O O Hf O Hf O O Hf O O O O O O Hf O Hf O O Hf O O O Hf O Hf Hf O O Hf Hf O O O O Ge Ge O Ti O O Ge O O Ti Ti O O O O O O O O Ti Ge", "tags": "111011001000011111000100110010101011101010011011010000000011000001111111212212121112222111212211112111111221122112221222212122221122111211222112111111111111111111111111", "positions_angstrom": [[2.573, 3.669, 11.942], [10.147, 4.631, 9.431], [1.267, 0.689, 9.275], [2.556, 7.418, 8.717], [2.15, 2.116, 11.838], [6.947, 6.373, 14.629], [2.048, 0.667, 7.89], [3.734, 3.728, 5.957], [1.302, 9.649, 9.822], [0.396, 8.59, 7.673], [4.088, 7.032, 8.367], [5.14, 9.681, 6.838], [4.251, 5.845, 7.279], [3.423, 1.365, 12.535], [5.535, 1.746, 14.083], [10.25, 2.015, 15.942], [0.296, 7.231, 9.882], [0.566, 5.387, 11.677], [7.866, 5.01, 7.568], [4.957, 4.532, 6.641], [5.914, 10.472, 8.039], [8.187, 0.021, 9.344], [1.022, 4.642, 8.53], [4.654, 8.32, 7.577], [9.443, 0.106, 13.041], [6.472, 8.898, 10.236], [7.579, 8.41, 7.868], [7.849, 2.363, 8.307], [9.548, 1.64, 12.507], [9.134, 9.117, 5.796], [8.821, 1.941, 11.053], [1.551, 3.405, 7.618], [6.994, 4.176, 9.969], [1.189, 8.236, 9.021], [5.916, 5.187, 18.032], [10.069, 5.92, 10.476], [5.697, 5.589, 11.856], [7.139, 3.821, 8.387], [4.717, 8.122, 11.913], [9.204, 5.132, 5.425], [2.085, 5.033, 11.258], [6.347, 9.361, 5.762], [3.873, 10.435, 6.165], [2.192, 4.895, 9.624], [6.058, 9.046, 11.8], [7.524, 7.031, 5.681], [3.093, 6.188, 11.716], [2.088, 1.61, 10.31], [2.306, 0.413, 6.307], [5.73, 0.111, 12.083], [7.704, 5.474, 6.019], [7.001, 9.549, 8.863], [0.225, 5.644, 5.812], [2.143, 3.384, 6.077], [7.676, 8.526, 6.243], [5.615, 3.677, 7.858], [6.231, 4.824, 5.612], [2.024, 1.841, 5.573], [4.837, 6.624, 9.709], [10.321, 1.374, 9.008], [0.423, 7.21, 5.356], [0.58, 5.734, 7.406], [1.295, 9.807, 5.641], [1.266, 4.502, 5.248], [0.193, 8.676, 6.081], [4.574, 6.64, 11.305], [6.512, 4.147, 11.51], [8.767, 1.508, 9.439], [8.628, 6.378, 10.931], [7.29, 6.64, 18.631], [7.688, 4.397, 12.568], [5.049, 1.506, 12.546], [9.145, 6.902, 21.918], [6.801, 3.768, 15.666], [7.396, 9.655, 23.691], [5.648, 8.366, 23.312], [7.484, 0.154, 20.093], [2.15, 4.382, 21.728], [4.0, 0.329, 19.984], [3.9, 1.972, 23.75], [7.507, 1.406, 16.106], [5.653, 2.429, 17.972], [3.915, 8.939, 18.016], [9.152, 3.124, 23.316], [0.397, 0.538, 22.217], [5.654, 4.374, 21.731], [0.401, 1.972, 23.745], [8.891, 3.023, 17.739], [9.26, 0.424, 18.151], [3.495, 8.191, 20.165], [9.146, 8.367, 23.31], [7.951, 6.399, 12.795], [3.893, 9.656, 23.686], [7.397, 7.215, 23.738], [0.348, 3.089, 19.479], [4.231, 0.738, 16.349], [8.574, 5.682, 18.123], [6.89, 7.169, 16.954], [7.397, 5.783, 22.211], [5.533, 9.48, 19.551], [7.266, 5.603, 20.1], [3.728, 3.143, 19.543], [3.572, 2.102, 17.811], [8.102, 8.017, 19.183], [2.255, 9.759, 19.568], [3.895, 7.217, 23.737], [3.898, 4.412, 23.683], [1.983, 4.448, 19.556], [9.25, 9.527, 19.614], [0.393, 9.658, 23.682], [3.896, 5.785, 22.211], [9.075, 4.359, 19.483], [3.96, 5.535, 20.106], [7.402, 1.97, 23.752], [3.898, 0.538, 22.224], [0.399, 4.413, 23.679], [2.902, 4.924, 16.236], [5.651, 9.625, 21.733], [2.148, 6.905, 21.914], [5.652, 3.12, 23.318], [2.15, 1.652, 21.929], [9.689, 6.779, 13.648], [5.647, 6.899, 21.921], [0.378, 5.554, 20.05], [2.145, 9.628, 21.728], [9.15, 4.377, 21.728], [2.15, 3.124, 23.314], [5.651, 1.649, 21.936], [0.228, 1.827, 17.892], [6.254, 10.315, 17.974], [9.148, 1.653, 21.932], [7.399, 0.536, 22.225], [7.417, 2.978, 19.797], [1.971, 3.512, 17.576], [5.225, 8.921, 15.255], [2.146, 8.369, 23.307], [0.801, 8.775, 18.406], [5.661, 3.995, 19.618], [0.397, 5.787, 22.206], [7.402, 4.411, 23.686], [9.142, 9.628, 21.731], [7.425, 1.429, 18.352], [9.201, 0.337, 15.001], [0.398, 7.217, 23.733], [0.656, 1.98, 12.455], [4.074, 3.261, 16.132], [7.099, 8.324, 12.825], [4.004, 9.489, 16.334], [0.945, 8.652, 16.631], [0.173, 7.132, 16.323], [6.189, 5.489, 16.158], [8.174, 9.219, 15.419], [2.788, 6.034, 18.012], [3.98, 6.974, 19.011], [0.256, 10.029, 15.875], [8.868, 2.324, 13.875], [6.838, 8.125, 15.327], [8.743, 3.178, 15.665], [4.529, 5.896, 15.703], [1.6, 5.3, 14.839], [2.027, 0.814, 18.095], [0.459, 0.129, 20.159], [5.593, 2.807, 11.726], [2.528, 8.663, 15.848], [5.722, 7.435, 19.102], [9.465, 4.751, 15.469], [5.75, 2.144, 15.771], [0.028, 6.059, 14.958]]}, "structure_after_r2SCAN": {"cell_angstrom": [10.5, 10.5, 29.0], "elements": "O O Si O Si O O O O O Si Si O O O O O O O Si O O Si O O O O O Si O O O O Si O Si O Si O O Si O O O Si O O O Si O Si Si Si Si Si O O O O O O O O O Si Si Si Si O Si O Si O O O Hf O O O O O O O Hf Hf O O O O O Hf Hf O O O O O O Hf Hf O O Hf O Hf O O Hf Hf O Hf Hf O O Hf O Hf O O Hf O O O O O O Hf O Hf O O Hf O O O Hf O Hf Hf O O Hf Hf O O O O Ge Ge O Ti O O Ge O O Ti Ti O O O O O O O O Ti Ge", "tags": "111011001000011111000100110010101011101010011011010000000011000001111111212212121112222111212211112111111221122112221222212122221122111211222112111111111111111111111111", "positions_angstrom": [[2.509, 3.641, 11.954], [10.14, 4.616, 9.417], [1.247, 0.681, 9.259], [2.556, 7.418, 8.717], [2.102, 2.089, 11.822], [6.864, 6.296, 14.541], [2.048, 0.667, 7.89], [3.734, 3.728, 5.957], [1.296, 9.649, 9.823], [0.396, 8.59, 7.673], [4.088, 7.032, 8.367], [5.14, 9.681, 6.838], [4.251, 5.845, 7.279], [3.383, 1.322, 12.48], [5.485, 1.7, 14.007], [10.165, 1.914, 15.88], [0.294, 7.223, 9.878], [0.524, 5.377, 11.667], [7.866, 5.01, 7.568], [4.957, 4.532, 6.641], [5.914, 10.472, 8.039], [8.172, 0.016, 9.367], [1.022, 4.642, 8.53], [4.654, 8.32, 7.577], [9.381, 0.049, 12.977], [6.445, 8.865, 10.206], [7.579, 8.41, 7.868], [7.849, 2.363, 8.307], [9.514, 1.591, 12.474], [9.134, 9.117, 5.796], [8.811, 1.938, 11.027], [1.551, 3.405, 7.618], [6.985, 4.17, 9.962], [1.189, 8.236, 9.021], [5.866, 5.098, 17.93], [10.05, 5.913, 10.45], [5.655, 5.547, 11.84], [7.139, 3.821, 8.387], [4.675, 8.095, 11.889], [9.204, 5.132, 5.425], [2.045, 5.011, 11.268], [6.347, 9.361, 5.762], [3.873, 10.435, 6.165], [2.178, 4.887, 9.638], [6.016, 9.012, 11.76], [7.524, 7.031, 5.681], [3.06, 6.158, 11.733], [2.036, 1.634, 10.283], [2.306, 0.413, 6.307], [5.691, 0.078, 12.026], [7.704, 5.474, 6.019], [7.001, 9.549, 8.863], [0.225, 5.644, 5.812], [2.143, 3.384, 6.077], [7.676, 8.526, 6.243], [5.615, 3.677, 7.858], [6.231, 4.824, 5.612], [2.024, 1.841, 5.573], [4.816, 6.598, 9.711], [10.299, 1.341, 8.966], [0.423, 7.21, 5.356], [0.58, 5.734, 7.406], [1.295, 9.807, 5.641], [1.266, 4.502, 5.248], [0.193, 8.676, 6.081], [4.533, 6.607, 11.3], [6.471, 4.109, 11.485], [8.758, 1.501, 9.422], [8.597, 6.358, 10.882], [7.166, 6.512, 18.517], [7.647, 4.357, 12.542], [5.002, 1.468, 12.476], [9.041, 6.77, 21.806], [6.726, 3.681, 15.597], [7.292, 9.523, 23.58], [5.544, 8.234, 23.2], [7.372, 0.035, 19.987], [2.046, 4.251, 21.616], [3.909, 0.208, 19.862], [3.796, 1.84, 23.638], [7.431, 1.32, 16.03], [5.559, 2.33, 17.879], [3.828, 8.826, 17.9], [9.048, 2.992, 23.204], [0.293, 0.407, 22.106], [5.55, 4.242, 21.619], [0.297, 1.841, 23.633], [8.803, 2.915, 17.667], [9.142, 0.304, 18.057], [3.37, 8.063, 20.052], [9.042, 8.235, 23.198], [7.891, 6.361, 12.724], [3.789, 9.525, 23.574], [7.293, 7.083, 23.626], [0.262, 2.977, 19.38], [4.143, 0.642, 16.248], [8.481, 5.58, 18.025], [6.794, 7.08, 16.848], [7.293, 5.652, 22.1], [5.452, 9.366, 19.436], [7.159, 5.487, 19.996], [3.628, 3.041, 19.44], [3.475, 1.987, 17.719], [7.974, 7.902, 19.082], [2.156, 9.635, 19.462], [3.791, 7.085, 23.626], [3.794, 4.28, 23.572], [1.89, 4.334, 19.438], [9.134, 9.402, 19.51], [0.289, 9.526, 23.57], [3.792, 5.654, 22.1], [8.983, 4.251, 19.374], [3.872, 5.427, 19.992], [7.298, 1.838, 23.641], [3.794, 0.407, 22.112], [0.295, 4.281, 23.567], [2.811, 4.798, 16.126], [5.547, 9.493, 21.621], [2.044, 6.773, 21.802], [5.548, 2.989, 23.206], [2.046, 1.521, 21.818], [9.614, 6.72, 13.605], [5.543, 6.767, 21.81], [0.286, 5.437, 19.94], [2.041, 9.497, 21.616], [9.046, 4.246, 21.616], [2.046, 2.992, 23.202], [5.547, 1.518, 21.825], [0.138, 1.684, 17.821], [6.153, 10.216, 17.861], [9.044, 1.521, 21.82], [7.295, 0.404, 22.113], [7.316, 2.87, 19.71], [1.883, 3.392, 17.47], [5.132, 8.834, 15.136], [2.042, 8.237, 23.195], [0.732, 8.646, 18.305], [5.567, 3.888, 19.513], [0.293, 5.656, 22.094], [7.298, 4.279, 23.574], [9.038, 9.496, 21.62], [7.328, 1.326, 18.261], [9.124, 0.252, 14.936], [0.294, 7.085, 23.622], [0.624, 1.908, 12.457], [4.003, 3.157, 16.044], [7.052, 8.291, 12.786], [3.915, 9.394, 16.223], [0.874, 8.537, 16.533], [0.153, 6.987, 16.25], [6.098, 5.399, 16.04], [8.087, 9.144, 15.348], [2.71, 5.907, 17.887], [3.878, 6.865, 18.894], [0.146, 9.925, 15.843], [8.806, 2.264, 13.824], [6.752, 8.052, 15.234], [8.662, 3.091, 15.605], [4.429, 5.791, 15.61], [1.523, 5.162, 14.71], [1.938, 0.695, 18.0], [0.344, 0.017, 20.039], [5.543, 2.77, 11.662], [2.436, 8.599, 15.714], [5.614, 7.323, 18.993], [9.391, 4.662, 15.403], [5.668, 2.056, 15.706], [-0.033, 5.944, 14.868]]}, "run_times": ["melt and quench of 2 cells with the learned potential PET-MAD, 64 runs (168 atoms): 2,103 to 5,665 s each on 4 vCPUs (AMD EPYC, Intel Xeon).", "r²SCAN relaxation, 126 runs (168 atoms): 106 to 608 s each on 16 vCPUs (AMD EPYC, Intel Xeon).", "HSE06 single point, 4 runs (168 atoms): 455 to 755 s each on 16 vCPUs (AMD EPYC)."]}